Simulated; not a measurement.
{"formula": "Zr2Pt2Cu2InAl", "space_group": "P-4m2", "property": "Bader charges", "method": {"name": "r²SCAN, with Bader's analysis of the density", "program": "our DFT code", "known_error": "In our tests on over 100 crystals, our DFT code's and VASP's mean charges of an element differed by 0.01 e in the median, and by about 0.3 e at most, in perchlorates, where our DFT code's match a calculation with all the electrons."}, "notes": ["A Bader charge is not an oxidation state: in a salt it's usually smaller, and in an alloy it also counts how the atoms share the space.", "Our own script averages the atoms' charges, and gives any maximum of the density on a bond between two like atoms of a non-metal or metalloid to those atoms.", "Electrons between the atoms, as in an electride, count as an atom's unless the density has a maximum there.", "The values leave out spin–orbit coupling."], "structure": {"cell": {"a": 4.534, "c": 6.446}, "sites": [["Zr", "1a", 0, 0, 0], ["Zr", "1c", 0.5, 0.5, 0.5], ["Pt", "2g", 0, 0.5, 0.267], ["Cu", "2g", 0, 0.5, 0.7323], ["In", "1b", 0.5, 0.5, 0], ["Al", "1d", 0, 0, 0.5]], "relaxed_in": "r²SCAN", "starting_structure": "a calculated one from the Open Quantum Materials Database"}, "values": {"mean_charges_e": {"Zr": 1.67, "Pt": -2.11, "Cu": -0.47, "In": 0.26, "Al": 1.56}, "mean_basin_volumes_Å3": {"Zr": 13.2, "Pt": 25.1, "Cu": 15.1, "In": 17.6, "Al": 8.3}}, "ground_state": {"method": "r²SCAN", "program": "our DFT code", "energy_above_hull_meV_per_atom": 39, "magnetic_order": "none"}, "run_times": {"this_property": ["Our DFT code, r²SCAN single point with Bader charges (8 atoms, 640 k-points): 41 s on 4 vCPUs (AMD EPYC)."]}}